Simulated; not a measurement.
{"formula": "Ge4SeS3", "space_group": "Pm", "property": "electronic permittivity and Born charges", "method": {"name": "HSE06 perturbation theory, with the ions held, on the structure from r²SCAN+rVV10", "program": "dft", "known_error": "In our tests of HSE06 on 19 crystals without moments, the electronic permittivity was typically 2% from the measured one, and at worst 35% too low."}, "notes": ["Those differ slightly, which adds to the error of any difference between the runs, and can by itself fail a check."], "caution": "Some of these results are doubtful; see the notes after them.", "structure": {"cell": {"a": 4.626, "b": 3.655, "c": 10.96, "beta": 90.07}, "sites": [["Ge", "1a", 0, 0, 0], ["Ge", "1a", 0.4955, 0, 0.3824], ["Ge", "1b", -0.0785, 0.5, 0.4843], ["Ge", "1b", 0.4126, 0.5, 0.8984], ["Se", "1a", 0.7201, 0, 0.8028], ["S", "1a", 0.2169, 0, 0.5641], ["S", "1b", 0.1998, 0.5, 0.3031], ["S", "1b", 0.6994, 0.5, 0.0768]], "relaxed_in": "r²SCAN+rVV10", "starting_structure": "a calculated one from the Open Quantum Materials Database"}, "values": {"electronic_permittivity": null, "refractive_index": null, "principal_refractive_indices": null, "birefringence": null, "reflectance_below_the_gap": null, "electronic_polarisability_Å3_per_formula_unit": null, "electronic_permittivity_tensor": null, "born_charges_e": null}, "ground_state": {"method": "r²SCAN+rVV10", "program": "dft", "energy_above_hull_meV_per_atom": 74, "magnetic_order": "none"}, "notes_on_the_results": {"notes": ["The numbers that follow are only as calculated, and are too unsure to count as results. The response to a field didn't converge with the k-points of our usual mesh, and no finer one was run.", "Electronic permittivity ε∞, with the ions held: 14.66 along b, and from 5.64 to 11.59 in the plane of a and c, with a mean of 10.63. Well below the gap and above the vibrations, the mean gives a refractive index of 3.260, and the birefringence is 1.454.", "Born charges in e, as means over directions, with their range over an element's sites: Ge +2.41 to +2.76, Se −2.30, S −2.86 to −2.62.", "Where the gap without exact exchange is narrow or closed, as it is here, HSE06's electronic permittivity can be far off.", "The structure's stability wasn't tested in HSE06. In r²SCAN+rVV10 a vibration at Γ is imaginary, at 26i cm⁻¹.", "The remaining notes are on the crystal's structure and ground state.", "The crystal's relaxation moved far from the starting structure.", "At its size, the gap in r²SCAN+rVV10 is typically 20 to 40% too narrow, by our tests, and can be under half the real one."]}, "run_times": {"this_property": ["HSE06 single point (8 atoms, 40 k-points): 18 s on 16 vCPUs (AMD EPYC).", "HSE06 DFPT permittivity and Born charges with their ground state (8 atoms, 40 k-points): 14 min on 16 vCPUs (AMD EPYC).", "r²SCAN DFPT permittivity and Born charges with their ground state (8 atoms, 40 k-points): 44 s on 16 vCPUs (AMD EPYC).", "r²SCAN DFPT permittivity and Born charges with their ground state (8 atoms, 120 k-points, 280-point k-mesh for the density and further k-points of its own for the field's response): 1.9 min on 16 vCPUs (AMD EPYC).", "Together these used 4.6 vCPU-hours."]}}